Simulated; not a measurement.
{"formula": "BaSrPdGa", "space_group": "R3m", "property": "relaxed structure and formation energy", "method": {"name": "r²SCAN+rVV10", "program": "dft", "known_error": "On layered crystals in our tests, it missed measured formation enthalpies by 0.08 eV per atom and volumes by 1.9% on average. Its competing phases and elements may have used any of our builds. Put on one zero, their energies agreed within 0.13 meV per atom in nine of ten, but about one magnetic run in fifty ended in another state."}, "notes": ["A learned potential took the relaxation's first steps, and DFT finished it. No distortion of lower symmetry was looked for, except any that an order of spins or orbitals brings, so the crystal may be unstable against one.", "The hull is built from a list of measured and predicted phases of these elements, in the same method. Most of those were relaxed by a learned potential and then loosely by DFT, which in a few left the potential's cell as it was.", "In our tests the cohesive energies of 22 transition metals missed by 0.4 eV per atom on average, and a compound carries its elements' errors in proportion.", "The states at the Fermi level are averaged over about 0.1 eV.", "Our list of phases has no other structure of this formula, so none was compared."], "caution": "Some of these results are doubtful; see the notes after them.", "structure": {"cell": {"a": 4.468, "c": 24.705}, "sites": [["Ba", "3a", 0, 0, 0], ["Sr", "3a", 0, 0, 0.1687], ["Pd", "3a", 0, 0, 0.4204], ["Ga", "3a", 0, 0, 0.7554]], "relaxed_in": "r²SCAN+rVV10", "before_relaxation": {"source": "a calculated one from the Alexandria database", "space_group": "R3m", "cell": {"a": 4.533, "c": 24.702}, "sites": [["Ba", "3a", 0, 0, 0], ["Sr", "3a", 0, 0, 0.1687], ["Pd", "3a", 0, 0, 0.4225], ["Ga", "3a", 0, 0, 0.755]]}}, "values": {"formation_energy_eV_per_atom": -0.533, "energy_above_hull_meV_per_atom": 35, "cohesive_energy_eV_per_atom": 3.45, "band_gap_eV": 0.0, "states_at_fermi_level_per_eV_per_atom": 0.87, "unenhanced_sommerfeld_coefficient_mJ_per_K2_per_mol_of_atoms": 2.06, "density_g_per_cm3": 4.68, "volume_Å3_per_atom": 35.6, "magnetic_order": "ferromagnetic", "kind_of_order_is_decided_in_this_method": false, "net_moment_μB_per_formula_unit": 0.18, "dimensions_of_bonding": 2, "is_polar": true, "nearest_neighbours_Å": {"Pd–Ga": 2.58, "Sr–Ga": 3.25, "Ba–Pd": 3.36}, "neighbours": {"Ba": "3 Pd at 3.36 Å and 3 Ga at 3.38 Å", "Sr": "3 Ga at 3.25 Å and 3 Pd at 3.27 Å", "Pd": "3 Ga at 2.58 Å, 3 Sr at 3.27 Å and 3 Ba at 3.36 Å", "Ga": "3 Pd at 2.58 Å, 3 Sr at 3.25 Å and 3 Ba at 3.38 Å"}, "lowest_mixture_of_other_formulas": [{"formula": "Sr2Pd2Ga", "space_group": "Fdd2", "share_of_atoms": 0.568, "formation_energy_eV_per_atom": -0.696, "structure_is_by_analogy": true}, {"formula": "Ba3Ga2", "space_group": "C2/c", "share_of_atoms": 0.341, "formation_energy_eV_per_atom": -0.416, "structure_is_by_analogy": true}, {"formula": "Ba2SrPd", "space_group": "Immm", "share_of_atoms": 0.091, "formation_energy_eV_per_atom": -0.337, "structure_is_from": "Alexandria"}], "energy_above_that_mixture_meV_per_atom": 35}, "notes_on_the_results": {"notes": ["The strongest bonds, judged by their lengths, form layers, and the shortest contact between those is Ba–Sr at 4.82 Å.", "The formation energy is relative to bcc Ba, fcc Sr (ferromagnetic in r²SCAN+rVV10, unlike the real metal; the moments lower that metal by about 8 meV per Sr atom), fcc Pd (ferromagnetic in r²SCAN+rVV10, unlike the real metal; the moments lower that metal by about 10 meV per Pd atom) and α-Ga.", "The magnetic order is undecided, since no order with opposed spins was tried. DFT often gives a metal weak moments that the real one lacks, so this one's may not be real."]}, "run_times": {"relaxation_and_ground_state": ["The learned potential PET-MAD, first guess at the structure, which DFT may not use (4 atoms): 11 s on 4 vCPUs (AMD EPYC).", "r²SCAN+rVV10 single point, 4 runs (4 atoms): from 8 s (256 k-points, light settings) to 16 s (256 k-points, spin-polarised, light settings) on 4 vCPUs (AMD EPYC), summing to 52 s.", "r²SCAN+rVV10 relaxation, 3 runs (4 atoms): from 23 s (1,728 k-points, 5 steps) to 47 s (1,728 k-points, spin-polarised, 4 steps) on 16 vCPUs (AMD EPYC), summing to 97 s.", "r²SCAN+rVV10 relaxation (4 atoms, 338 k-points, 5 steps): 20 s on 4 vCPUs (AMD EPYC).", "r²SCAN+rVV10 single point with band energies (4 atoms, 1,728 k-points, bands at 180 k-points, spin-polarised): 38 s on 16 vCPUs (AMD EPYC).", "Together these used 42 vCPU-minutes."]}}